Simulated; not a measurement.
{"formula": "ZrPdPtAl", "space_group": "F-43m", "property": "orbital make-up of the electronic states", "method": {"name": "r²SCAN, with Löwdin's projections of the states", "program": "our DFT code", "known_error": "In our tests on 61 crystals, our DFT code and VASP agreed within 0.05 eV on a centre and 1 point on a share nine times in ten, but another choice of orbitals often changes a share by 10 to 60% of itself, and typically moves a centre by 0.1 eV, or by 0.3 for an early metal's d and 0.7 for a metal's p."}, "notes": ["Our DFT code projects the states on free atoms' orbitals, made orthogonal by Löwdin's method, and our own script averages over energy, so counts and shares are approximate.", "A shell's centre is the mean energy of the middle 80% of its filled states, over all its element's atoms, and its marks are the means around their 10% and 90% points. Its count includes its share of the bonds, so a formally empty shell has one too.", "Energies are from the Fermi level, and states are counted down to −12 eV, or −17 for Zr 4d and Al 3p. A shell may have gaps between its marks, so its centre is a mean and needn't be a level. Weight in a distant band can pull a mark far out, and the centre too.", "Densities of states are of both spins, and are converged to about 5%, except beside narrow peaks and in dips. Those at the Fermi level are averaged over about 0.1 eV, so beside a steep edge they take in its tail.", "The rest of the states lies in shells that aren't named, such as most elements' outer s, or in no orbital, as between the atoms. Most metals' empty p shells aren't projected on, so their neighbours' counts and shares take in part of that weight.", "These states are calculated without spin–orbit coupling, which would split Pt 5d."], "values": {"filled_shells": {"Zr 4d": {"electrons_per_atom": 2.9, "centre_eV": -3.33, "lower_mark_eV": -6.1, "upper_mark_eV": -0.4}, "Pd 4d": {"electrons_per_atom": 9.3, "centre_eV": -3.7, "lower_mark_eV": -5.3, "upper_mark_eV": -1.9}, "Pt 5d": {"electrons_per_atom": 8.9, "centre_eV": -4.1, "lower_mark_eV": -5.5, "upper_mark_eV": -2.2}, "Al 3p": {"electrons_per_atom": 2.4, "centre_eV": -3.6, "lower_mark_eV": -6.3, "upper_mark_eV": -0.6}}, "states_at_the_fermi_level_per_eV_per_atom": 0.57, "mean_states_per_eV_per_atom_in_ranges_from_the_fermi_level": {"−1.5 to 0 eV": 0.52, "−0.3 to 0 eV": 0.53, "0 to 0.3 eV": 0.63, "0 to 1.5 eV": 0.43}, "shares_at_the_fermi_level_percent": {"Zr 4d": 39, "Al 3p": 19, "Pd 4d": 17, "Pt 5d": 15, "the rest": 10}, "states_at_the_fermi_level_per_eV_per_atom_of_its_element": {"Zr 4d": 0.89, "Pd 4d": 0.38, "Pt 5d": 0.35, "Al 3p": 0.42}}, "structure": {"cell": {"a": 6.432}, "sites": [["Zr", "4a", 0, 0, 0], ["Pd", "4c", 0.25, 0.25, 0.25], ["Pt", "4d", 0.75, 0.75, 0.75], ["Al", "4b", 0.5, 0.5, 0.5]], "relaxed_in": "r²SCAN", "starting_structure": "a calculated one from the Open Quantum Materials Database"}, "ground_state": {"method": "r²SCAN", "program": "our DFT code", "energy_above_hull_meV_per_atom": 88, "magnetic_order": "none"}, "notes_on_the_results": {"notes": ["Within 1.5 eV of the Fermi level the density of states, per eV and atom and averaged over about 0.1 eV, is highest (0.80) at −1.15 eV. It stays above half of that from −1.28 to +0.42 eV. Within 1.5 eV of the Fermi level it is lowest (0.17) at the lower end of that range."]}, "run_times": {"this_property": ["Our DFT code, r²SCAN single point with density of states (4 atoms, 10×10×10 k-mesh, 18×18×18 k-mesh for the density of states): 20 s on 4 vCPUs (AMD EPYC)."]}}